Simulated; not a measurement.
{"material": "amorphous Zr₉₁Y₉ oxide", "family": "amorphous high-κ oxides", "design": {"base": "Zr", "second": "Y", "second_percent": 9, "third": null, "third_percent": 0, "fourth": null, "fourth_percent": 0, "nitrogen": 0}, "nominal_atomic_percent": {"O": 66.16, "Y": 3.05, "Zr": 30.8}, "method": "One cell of this glass, which learned potentials quenched from the melt and DFT then relaxed. One cell's values scatter about the glass's. Springs kept the hot anions from pairing. So fast a quench leaves more disorder than a real glass has, and the composition may really crystallise or unmix. VASP then calculated the cells in r²SCAN+rVV10 at one k-point, without spin. A learned potential proposes how the ions follow a strain or a field, and directions in which it slides are pinned. That can leave one cell's modulus a fifth too high. The moduli are Voigt's averages, an upper bound. Neighbours are counted within 1.32 times the cation's usual distance to its three nearest anions, and their means are over the cations. The mean bond length averages each kind of bond's median. The formation energy is from the elements' crystals and molecules, with no correction. The electrons' responses are plain r²SCAN's. The spectrum is of independent electrons on a finer mesh, with the empty bands raised by HSE06's shift. Tauc's line is fitted where α is 30,000 to 200,000 per cm, and no gap is given where it ends well below the cells' lowest transitions. The index is at 633 nm, from ε∞ in a finite field, with that spectrum's dispersion.", "check_against_measurements": {"summary": "Against measurements on dense films and bulk glasses of oxides and oxynitrides, this method's mean error, and its root-mean-square error in a change, were: density 1% low and 5% (45 cases); Young's modulus 18% low and 21% (29 cases); index 1% high and 3% (34 cases); dielectric constant κ 3% low and 37% (76 cases); Tauc gap 13% low and 23% (31 cases, and 1 with no value). Over amorphous materials of all sorts, they were 1% high and 2% for 50 bond lengths, and 1% high and 13% for 53 coordination numbers. No formation energy or thermal conductivity was compared.", "properties": {"density": {"bar": "met", "least_change_taken_as_resolved": "12%"}, "Young's modulus": {"bar": "missed, with an error in a change of 21% (23% among films), against a bar of 11% and 64% for predicting no change", "least_change_taken_as_resolved": "26%"}, "refractive index": {"bar": "missed, with an error in a change of 4.1% among films, against a bar of 3.5% and 19% for predicting no change", "least_change_taken_as_resolved": "7%"}, "dielectric constant κ": {"bar": "missed, with an error in a change of 37% (45% among films), against a bar of 15% and 90% for predicting no change", "least_change_taken_as_resolved": "57%"}, "Tauc gap": {"bar": "missed, with an error in a change of 23%, against a bar of 9% and 39% for predicting no change", "least_change_taken_as_resolved": "26%"}, "mean bond length": {"bar": "missed, with an error in a change of 2.7% among films, against a bar of 2% and 22% for predicting no change", "least_change_taken_as_resolved": "4%"}, "mean coordination number": {"bar": "missed, with an error in a change of 13% (15% among films), against a bar of 10% and 69% for predicting no change", "least_change_taken_as_resolved": "17%"}}}, "known_limit": "In the comparison with measurements, five of nine films with much La or Zr had a calculated κ of 1.6 to 1.8 times the measured one, though two of LaLuO₃ had a third too little. So a rise in κ that comes from adding either may not be real.", "atoms_in_the_cell": {"O": 66, "Y": 4, "Zr": 30}, "density_g_per_cm3": 5.661, "youngs_modulus_gpa": 160.474, "mean_coordination": 6.853, "mean_bond_length_angstrom": 2.172, "formation_energy_ev_per_atom": -3.71, "static_dielectric_constant": 26.04, "refractive_index": 2.209, "tauc_gap_ev": 4.898, "bulk_modulus_gpa": 146.353, "shear_modulus_gpa": 60.912, "electronic_dielectric_constant": 4.713, "hse06_gap_between_levels_at_gamma_ev": 4.885, "failures": [], "structure_from_the_learned_potential": {"cubic_cell_side_angstrom": 10.681, "positions_angstrom": {"O": [[0.774, 4.915, 10.37], [6.721, 9.004, 9.218], [10.415, 3.775, 3.704], [9.906, 8.87, 1.16], [10.145, 2.366, 0.41], [1.342, 3.338, 8.56], [5.504, 10.169, 4.694], [1.174, 0.651, 1.269], [9.444, 8.869, 9.368], [4.167, 10.673, 8.073], [1.625, 10.37, 9.052], [2.803, 10.204, 4.545], [7.612, 9.923, 2.705], [5.915, 9.136, 0.918], [8.013, 2.915, 9.457], [7.88, 4.96, 5.068], [4.189, 8.63, 9.572], [9.52, 3.585, 7.176], [8.264, 0.37, 0.071], [7.508, 3.116, 3.14], [1.139, 7.296, 8.557], [8.302, 9.034, 5.279], [1.522, 5.264, 6.869], [0.884, 7.191, 4.501], [7.472, 1.367, 5.407], [10.549, 9.127, 6.79], [1.834, 8.438, 1.981], [5.865, 7.368, 4.365], [3.658, 10.129, 0.758], [0.204, 6.135, 1.843], [3.64, 6.156, 2.217], [3.422, 4.3, 0.009], [2.453, 6.787, 10.655], [2.332, 8.679, 6.428], [4.207, 8.818, 2.879], [1.383, 1.389, 3.844], [9.285, 5.432, 9.021], [8.905, 6.879, 3.395], [2.038, 1.419, 6.335], [3.948, 3.76, 8.006], [6.487, 5.282, 8.873], [5.348, 6.713, 10.661], [6.946, 3.39, 7.091], [3.532, 6.565, 4.967], [3.94, 1.117, 2.721], [4.842, 3.459, 3.283], [3.777, 6.448, 7.987], [4.92, 1.844, 5.78], [2.613, 3.713, 5.05], [6.048, 3.557, 0.373], [6.004, 1.188, 1.209], [5.324, 4.746, 5.448], [8.605, 4.306, 1.106], [9.238, 1.361, 2.6], [10.636, 9.818, 3.892], [10.049, 1.447, 8.584], [6.63, 5.647, 2.394], [8.185, 7.045, 0.245], [7.185, 7.115, 7.192], [10.041, 1.105, 5.699], [4.264, 1.821, 10.05], [5.113, 8.713, 6.81], [7.794, 10.454, 7.304], [9.407, 6.711, 6.506], [6.284, 1.288, 8.448], [2.229, 3.32, 1.998]], "Y": [[0.539, 3.146, 5.814], [10.469, 0.106, 10.308], [2.657, 1.618, 8.439], [10.374, 6.954, 10.344]], "Zr": [[7.937, 2.212, 1.0], [6.521, 3.13, 4.912], [4.315, 2.746, 1.291], [2.446, 5.134, 9.115], [8.761, 0.142, 4.212], [2.381, 10.299, 2.447], [5.631, 10.317, 2.611], [3.537, 5.05, 6.302], [6.952, 5.506, 0.396], [8.773, 4.797, 3.081], [5.762, 0.052, 6.672], [7.943, 9.074, 0.467], [3.339, 1.927, 4.546], [5.176, 10.53, 9.987], [8.363, 1.738, 7.563], [8.667, 8.717, 7.542], [5.764, 3.205, 8.948], [0.696, 7.105, 6.42], [1.992, 5.274, 1.426], [3.913, 7.928, 0.933], [5.607, 7.324, 8.605], [0.396, 2.266, 2.316], [7.72, 7.194, 4.969], [0.964, 10.434, 5.605], [10.15, 3.53, 9.394], [8.11, 5.142, 7.418], [2.542, 8.76, 8.422], [4.082, 8.544, 5.035], [0.019, 7.932, 2.871], [5.0, 5.646, 3.58]]}}, "structure_relaxed_by_dft": {"cubic_cell_side_angstrom": 10.676, "positions_angstrom": {"O": [[0.759, 4.909, 10.374], [6.726, 8.988, 9.205], [10.404, 3.762, 3.699], [9.922, 8.877, 1.166], [10.133, 2.36, 0.415], [1.322, 3.335, 8.554], [5.507, 10.156, 4.684], [1.18, 0.648, 1.262], [9.446, 8.868, 9.371], [4.151, 10.658, 8.076], [1.624, 10.395, 9.032], [2.809, 10.2, 4.535], [7.613, 9.9, 2.695], [5.912, 9.128, 0.911], [7.991, 2.924, 9.454], [7.876, 4.96, 5.061], [4.189, 8.616, 9.573], [9.511, 3.59, 7.177], [8.247, 0.367, 0.07], [7.515, 3.102, 3.134], [1.178, 7.319, 8.562], [8.285, 9.037, 5.286], [1.532, 5.277, 6.895], [0.89, 7.194, 4.515], [7.46, 1.362, 5.401], [10.538, 9.125, 6.797], [1.838, 8.417, 1.972], [5.861, 7.37, 4.348], [3.658, 10.129, 0.745], [0.196, 6.119, 1.855], [3.649, 6.141, 2.208], [3.4, 4.268, 0.005], [2.458, 6.742, 10.657], [2.326, 8.678, 6.396], [4.203, 8.81, 2.868], [1.379, 1.382, 3.852], [9.266, 5.447, 9.024], [8.906, 6.883, 3.398], [2.04, 1.418, 6.334], [3.944, 3.759, 7.999], [6.481, 5.282, 8.867], [5.356, 6.7, 10.667], [6.93, 3.391, 7.084], [3.532, 6.555, 4.944], [3.936, 1.108, 2.713], [4.839, 3.449, 3.293], [3.789, 6.444, 7.976], [4.91, 1.835, 5.77], [2.599, 3.721, 5.055], [6.036, 3.568, 0.378], [6.004, 1.192, 1.216], [5.322, 4.753, 5.444], [8.614, 4.298, 1.097], [9.236, 1.343, 2.597], [10.626, 9.808, 3.895], [10.024, 1.453, 8.586], [6.652, 5.633, 2.395], [8.197, 7.046, 0.269], [7.163, 7.113, 7.17], [10.032, 1.099, 5.7], [4.277, 1.825, 10.042], [5.089, 8.712, 6.812], [7.784, 10.452, 7.302], [9.396, 6.714, 6.507], [6.272, 1.286, 8.437], [2.236, 3.304, 2.022]], "Y": [[0.529, 3.132, 5.819], [10.469, 0.106, 10.293], [2.668, 1.643, 8.435], [10.384, 6.964, 10.34]], "Zr": [[7.929, 2.206, 1.022], [6.518, 3.131, 4.909], [4.303, 2.745, 1.283], [2.424, 5.146, 9.099], [8.758, 0.135, 4.218], [2.388, 10.289, 2.438], [5.63, 10.3, 2.604], [3.536, 5.052, 6.298], [6.97, 5.5, 0.383], [8.777, 4.805, 3.071], [5.757, 0.055, 6.66], [7.952, 9.07, 0.49], [3.329, 1.939, 4.53], [5.189, 10.522, 9.988], [8.345, 1.741, 7.566], [8.649, 8.718, 7.547], [5.756, 3.207, 8.949], [0.692, 7.115, 6.44], [1.991, 5.258, 1.427], [3.91, 7.916, 0.928], [5.603, 7.312, 8.604], [0.394, 2.256, 2.312], [7.713, 7.194, 4.969], [0.975, 10.429, 5.602], [10.125, 3.537, 9.402], [8.106, 5.142, 7.408], [2.579, 8.814, 8.382], [4.08, 8.533, 5.018], [0.024, 7.918, 2.876], [5.008, 5.64, 3.566]]}}, "run_times": ["melt and quench on the learned potential PET-MAD-S 1.6, 6 runs (98 to 103 atoms): 7,035 to 7,481 s each on 4 vCPUs (AMD EPYC).", "r²SCAN+rVV10 relaxation in VASP, 6 runs (98 to 103 atoms): 426 to 1,625 s each on 16 vCPUs (AMD EPYC).", "r²SCAN response to a field in VASP, 4 runs (98 to 103 atoms): 944 to 2,523 s each on 16 vCPUs (AMD EPYC, Intel Xeon).", "r²SCAN+rVV10 force constants in VASP, 4 runs (98 to 103 atoms): 321 to 1,141 s each on 16 vCPUs (AMD EPYC, Intel Xeon).", "r²SCAN+rVV10 elastic constants in VASP, 5 runs (98 to 103 atoms): 701 to 1,173 s each on 16 vCPUs (AMD EPYC, Intel Xeon).", "HSE06 levels in VASP, 4 runs (98 to 103 atoms): 196 to 600 s each on 16 vCPUs (AMD EPYC, Intel Xeon).", "r²SCAN optical spectrum in VASP, 4 runs (98 to 103 atoms): 512 to 1,043 s each on 16 vCPUs (AMD EPYC, Intel Xeon).", "r²SCAN+rVV10 elastic constants in VASP, with no result: 879 s on 16 vCPUs (AMD EPYC)."]}